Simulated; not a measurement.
{"formula": "Zn2SnO4", "space_group": "Imma", "property": "point defect", "of": {"defect": "interstitial Sn"}, "method": {"name": "r²SCAN supercell at one k-point, searched from several starting structures in PBEsol, corrected for its size, and set against HSE06's band edges", "program": "VASP 6.6.1, with our DFT code for the band edges and the permittivity, and pydefect 0.10.1 for the correction", "known_error": "This sort of defect wasn't checked systematically, but donors' levels deeper than 0.1 eV were 0.4 eV from measured ones on average, and anion vacancies' 0.6 eV; formation energies were 0.5 eV off for Schottky and Frenkel pairs, nearly all in halides, and a like calculation of neutral oxygen vacancies was 0.8 eV off."}, "notes": ["Charges from +4 to 0 were calculated, in a supercell of 84 atoms whose images lie 10.5 Å apart. There, at one mean-value k-point, away from Γ, VASP relaxed 19 defect structures with PBEsol, and then, with r²SCAN, the best at each charge that the defect held. A relaxation stops, often at its first step in the second functional, once it is predicted to gain under 4 meV more in the first or 8 meV in the second, and that gain is counted. One that runs out of steps may have up to 50 meV left. The size correction (after Kumagai and Oba) uses a static permittivity of 10.7 to 11.2 by axis.", "The remaining notes are on the crystal's structure and ground state.", "The gap of an oxide of Zn, Cd, In or tetravalent Sn in r²SCAN is often half the real one."], "caution": "Some of these results are doubtful; see the notes after them.", "structure": {"cell": {"a": 5.996, "b": 6.236, "c": 8.672}, "sites": [["Zn", "4c", 0.25, 0.25, 0.25], ["Zn", "4e", 0, 0.25, 0.641], ["Sn", "4a", 0, 0, 0], ["O", "8h", 0, 0.0168, 0.2348], ["O", "8i", 0.2332, 0.25, 0.0008]], "relaxed_in": "r²SCAN", "starting_structure": "a calculated one from the Materials Project"}, "values": {"stable_charges": null, "transition_levels": null, "formation_energy_with_fermi_level_at_valence_band_top_eV": null, "formation_energy_with_fermi_level_in_mid_gap_eV": null}, "ground_state": {"method": "r²SCAN", "program": "our DFT code", "energy_above_hull_meV_per_atom": 19, "magnetic_order": "none"}, "notes_on_the_results": {"notes": ["The band edges are HSE06's, by our DFT code, 2.8 eV apart. Aligned by the mean electrostatic potential, HSE06's valence-band top lies 0.95 eV below r²SCAN's, and its conduction-band bottom 0.29 eV above r²SCAN's, whose gap is 1.58 eV with the supercell's settings. These values leave out spin–orbit coupling, which hardly changes the ground state's gap. Unless it is said below, a deep level stays put while those edges move, so its depth changes by that edge's shift.", "The defect's levels aren't settled, since at a charge of +3 the whole cell rearranged. Started from the same rearrangement, the perfect supercell gains nothing that matters in PBEsol, so the rearrangement is the defect's own, and reaches too far for this cell.", "The study goes on without counting those runs of the defect, so none of the numbers below is settled. As the Fermi level rises through the gap, the defect's charge goes from +4 to +2, then +1, then 0. (+4/+2) lies 1.88 eV above the valence-band top and 0.94 eV below the conduction-band bottom. It takes more than one electron at once (negative U), and there the charge +3 lies 0.68 eV higher with its electron self-trapped (and its self-interaction taken out). (+2/+1) is shallow: no deeper state of its electron was found, and a hydrogen-like model with a calculated band mass of 0.25 free-electron masses binds it by roughly 0.11 eV. (+1/0) is shallow: no deeper state of its electron was found, and a hydrogen-like model with a calculated band mass of 0.25 free-electron masses binds it by roughly 0.029 eV.", "At a charge of +2, it has 4 O at 2.07 to 2.50 Å, and one Zn atom has moved 2.4 Å away from it. At a charge of +4, it has 6 O at 2.03 to 2.15 Å, and one Zn atom has moved 1.7 Å away from it.", "Formation energy, not settled: 0.97 eV with the Fermi level in mid-gap (−4.66 eV at the valence-band top and 4.59 eV at the conduction-band bottom), under the conditions of growth that favour the defect most, with a chemical potential, counted from the element at 0 K, of 0.00 eV for Sn, in equilibrium with elemental Sn. Under the conditions that favour it least, it costs 3.41 eV more. Where the energy is below zero, the defect would form until it had moved the Fermi level. These energies put the crystal 19 meV per atom above its competing phases of other formulas, which is within the functional's error, so it is taken as level with them, which narrows the chemical potentials' range or fixes them.", "At a charge of +3 at least one starting structure didn't settle, or rearranged the whole cell, and is left out. No run was made at a negative charge, since the search stops where PBEsol shows no level of the defect's own for more electrons, so such a state isn't ruled out.", "These further numbers aren't settled. A state at a charge of +3 isn't counted, since the whole cell rearranged. If it is counted, then by r²SCAN's own states, at +4, +3, +2 and 0, without the trapped one, (+4/+3) lies 1.31 eV below the conduction-band bottom, and (+3/+2) lies 0.56 eV below the conduction-band bottom. The distortion that traps the electron costs 1.58 eV, so that its light would peak at 0.98 eV.", "Only its likeliest places were calculated, so a lower one may have been missed. At a charge of +2 it has pushed one Zn so far that it may have taken that atom's site, and left that atom as the interstitial. The two may then cost less apart. Only the nearest neighbours are listed, so longer bonds may be left out.", "The remaining notes are on the crystal's structure and ground state.", "Learned potentials relaxed some other structures of this formula and put them higher, and DFT didn't calculate them, so one may still be lower."]}, "run_times": {"this_property": ["Our DFT code, r²SCAN single point (14 atoms, 4×4×4 k-mesh): 7 s on 4 vCPUs (AMD EPYC).", "Our DFT code, HSE06 single point (14 atoms, 4×4×4 k-mesh): 36 s on 16 vCPUs (AMD EPYC).", "Our DFT code, r²SCAN single point with band energies (14 atoms, 5×5×5 k-mesh, bands at 4 k-points): 9 s on 4 vCPUs (AMD EPYC).", "Our DFT code, r²SCAN DFPT Γ-point phonons, permittivity and Born charges with their ground state (14 atoms, 5×5×5 k-mesh, further k-points of its own for the field's response): 59 s on 16 vCPUs (AMD EPYC).", "pydefect, finite-size charge corrections, 20 runs: 2 to 4 s each on 4 vCPUs (AMD EPYC), summing to 46 s.", "Its runs, timed or not, include those on the perfect crystal, and any on an element, but not those behind its hull of competing phases."]}}